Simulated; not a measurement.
{"property": "segregation of a dopant, solute or vacancy to a planar fault", "host": "Ir", "host_structure": "fcc", "fault": "intrinsic stacking fault on (1 1 1)", "guest": "Cu on a site of Ir", "series": ["Guests on sites of Ir at the intrinsic stacking fault on (1 1 1) in fcc Ir"], "definition": "A segregation energy is that of the cell with the guest at a site, less that with it at the reference, 12.2 Å from the fault's middle. A negative one means that the fault binds the guest.", "method": "r²SCAN, with plane waves and PAW, in a fixed periodic cell of 132 sites, in which the faults lie 24 Å apart and the guest 9.4 Å from its images. The learned potential PET-MAD, which knows no charge, relaxed 15 starts, with the guest or its neighbours pushed off each site. r²SCAN relaxed every atom, from each ideal site, keeping each start's symmetry. The plane waves faded out smoothly about a cutoff of 570 eV, with Gaussian smearing of 0.2 eV, and energies are taken to zero width. It was relaxed on 4×4×1 k-points, and its energy is on 7×7×2. The DFT code's search for lower electronic states ran on each final structure, on the coarser mesh, and included magnetic ones. PBEsol and RPBE repeated the main sites as single points on r²SCAN's structures, at 360 and 360 eV. The structures were scaled by 0.996 for PBEsol and 1.011 for RPBE, which brings the pure host to that functional's own volume. There is no spin–orbit coupling, and no vibration or temperature. Neighbours are listed out to 3.32 Å, or to 1.22 times the nearest one's distance if that is more.", "known_errors": "No segregation energy has been checked directly. The changes that they imply in an intrinsic fault's energy missed their check against four measured alloys of Cu and Ag, with 5 to 10% of solute: all fell, as measured, but the median error was 75% (8 mJ/m²), and the three of Cu fell too far. Wider or longer cells, or denser k-meshes, moved the energies of ten substitutional solutes in nonmagnetic elemental metals by 0.005 eV (5%) on average, and at most by 0.02. Larger cells weren't tried in compounds. A search with three times the starts and no symmetry changed one of 13 cases drawn at random, none of them an interstitial, by over 0.01 eV. That was Ni in TiN, by 0.06, which can leave its site in several directions. A metal's expansion is an estimate, corrected by the finer mesh's stress and a guessed stiffness, and can differ by 0.05 Å from its relaxed structure's.", "segregation_energy_on_the_site_nearest_the_fault's_middle_eV": {"r2SCAN": -0.3, "PBEsol": -0.281, "RPBE": -0.26}, "agreement": "The methods agree on the sign. They span 0.04, or 14% of their mean size.", "sites": [{"height_ang": -1.12, "segregation_energy_eV": {"r2SCAN": -0.3, "PBEsol": -0.281, "RPBE": -0.26}, "r2SCAN": {"without_the_guest": {"stacking": "hexagonal", "neighbours_ang": "9 Ir at 2.718, 3 Ir at 2.741", "bader_charge_e": -0.02}, "neighbours_ang": "3 Ir at 2.706, 6 Ir at 2.713, 3 Ir at 2.729", "move_off_the_site_ang": 0.0, "bader_charge_e": 0.39, "segregation_on_the_coarser_mesh_eV": -0.349}}, {"height_ang": -3.34, "segregation_energy_eV": {"r2SCAN": -0.076, "PBEsol": -0.056, "RPBE": -0.052}, "r2SCAN": {"without_the_guest": {"stacking": "cubic", "neighbours_ang": "6 Ir at 2.715, 6 Ir at 2.719", "bader_charge_e": 0.02}, "neighbours_ang": "3 Ir at 2.700, 6 Ir at 2.706, 3 Ir at 2.721", "move_off_the_site_ang": 0.02, "bader_charge_e": 0.41, "segregation_on_the_coarser_mesh_eV": -0.1}}, {"height_ang": -5.55, "segregation_energy_eV": {"r2SCAN": 0.025}, "r2SCAN": {"without_the_guest": {"stacking": "cubic", "neighbours_ang": "3 Ir at 2.713, 9 Ir at 2.720", "bader_charge_e": 0.0}, "neighbours_ang": "9 Ir at 2.713, 3 Ir at 2.718", "move_off_the_site_ang": 0.0, "bader_charge_e": 0.4, "segregation_on_the_coarser_mesh_eV": 0.017}}, {"height_ang": -10.0, "segregation_energy_eV": {"r2SCAN": -0.008}, "r2SCAN": {"without_the_guest": {"stacking": "cubic", "neighbours_ang": "12 Ir at 2.719", "bader_charge_e": 0.0}, "neighbours_ang": "6 Ir at 2.711, 6 Ir at 2.717", "move_off_the_site_ang": 0.0, "bader_charge_e": 0.4, "segregation_on_the_coarser_mesh_eV": -0.027}}, {"height_ang": -12.22, "role": "the reference", "stands_at_eV": 0.0, "r2SCAN": {"without_the_guest": {"stacking": "cubic", "neighbours_ang": "12 Ir at 2.719", "bader_charge_e": 0.0}, "neighbours_ang": "6 Ir at 2.711, 6 Ir at 2.717", "move_off_the_site_ang": 0.0, "bader_charge_e": 0.4}}], "change_in_the_fault's_energy_for_each_percent_of_those_sites_mJ_per_m2": {"about": "It's an estimate for dilute guests spread at random, with no segregation. One part sums the energies on the 6 atomic planes of Ir nearest the fault, and is uncertain by about 1.2, from the reference alone. The other is from the clean fault's energies in the DFT code under biaxial strains of ±2%, as each per cent changes the lattice by −0.044%, taken as alike along all axes.", "r2SCAN": -16.8, "its_parts": {"from_the_sites": -17.6, "from_the_lattice": 0.7}}, "relaxation_volume_at_the_reference_from_the_cell's_pressure_r2SCAN_ang3": -1.9, "clean_fault_r2SCAN": {"energy_mJ_per_m2": 437, "expansion_along_the_normal_ang": 0.01, "volume_for_each_site_ang3": 14.22}, "perfect_crystal_r2SCAN": {"space_group": "Fm-3m (225)", "unstrained_cell_to_which_the_indices_refer": {"a_ang": 3.845, "b_ang": 3.845, "c_ang": 3.845, "alpha": 90.0, "beta": 90.0, "gamma": 90.0}, "bulk_modulus_at_fixed_shape_and_sites_GPa": 377}, "structures_r2SCAN": {"about": "The atoms are those nearest the guest, in Å from it, with z along the fault's normal.", "cell_ang": [[8.157, -4.709, 0.0], [0.0, 9.419, 0.0], [0.0, 0.0, 24.431]], "at_a_height_of_-1.12_ang": ["Cu 0.000 0.000 0.000", "Ir 1.357 0.784 -2.207", "Ir 0.000 -1.567 -2.207", "Ir -1.357 0.784 -2.207", "Ir 1.352 2.353 0.004", "Ir 2.713 -0.006 0.004", "Ir -1.362 -2.347 0.004", "Ir 1.362 -2.347 0.004", "Ir -2.713 -0.006 0.004", "Ir -1.352 2.353 0.004", "Ir 1.357 0.784 2.234", "Ir 0.000 -1.567 2.234", "Ir -1.357 0.784 2.234", "Ir -2.706 -1.562 -2.200", "Ir 2.706 -1.562 -2.200", "Ir 0.000 3.124 -2.200", "Ir -2.711 -1.565 2.236", "Ir 2.711 -1.565 2.236", "Ir 0.000 3.130 2.236", "Ir 0.000 0.000 4.435", "Ir -1.359 -0.784 -4.422", "Ir 0.000 1.569 -4.422", "Ir 1.359 -0.784 -4.422", "Ir 2.720 3.136 -2.204", "Ir 4.076 0.788 -2.204", "Ir -1.355 -3.924 -2.204", "Ir 1.355 -3.924 -2.204", "Ir -4.076 0.788 -2.204", "Ir -2.720 3.136 -2.204", "Ir -4.077 -2.354 0.005"], "at_the_reference": ["Cu 0.000 0.000 0.000", "Ir 1.356 2.348 0.000", "Ir 2.711 0.000 0.000", "Ir -1.356 -2.348 0.000", "Ir 1.356 -2.348 0.000", "Ir -2.711 0.000 0.000", "Ir -1.356 2.348 0.000", "Ir 1.357 0.783 -2.220", "Ir -1.357 -0.783 2.220", "Ir 1.357 -0.783 2.220", "Ir 0.000 -1.567 -2.220", "Ir 0.000 1.567 2.220", "Ir -1.357 0.783 -2.220", "Ir 2.710 1.565 2.208", "Ir -2.710 -1.565 -2.208", "Ir 0.000 -3.129 2.208", "Ir 2.710 -1.565 -2.208", "Ir -2.710 1.565 2.208", "Ir 0.000 3.129 -2.208", "Ir 1.358 0.784 4.438", "Ir -1.358 -0.784 -4.438", "Ir 0.000 -1.568 4.438", "Ir 1.358 -0.784 -4.438", "Ir -1.358 0.784 4.438", "Ir 0.000 1.568 -4.438", "Ir -4.078 -0.790 2.217", "Ir 2.722 3.136 -2.217", "Ir -2.722 -3.136 2.217", "Ir 4.078 0.790 -2.217", "Ir -1.355 -3.926 -2.217"]}, "run_times": ["r²SCAN relaxation of the perfect crystal, in the DFT code (1 atoms): 14 s on 8 vCPUs (AMD EPYC).", "r²SCAN relaxation of a fault, with single points of it and of the perfect crystal, in the DFT code, in which at least one calculation stopped for want of memory (11 atoms): 489 s on 16 vCPUs (AMD EPYC).", "a search of a guest's sites and forms on the learned potential PET-MAD (132 atoms): 67 s on 16 vCPUs (AMD EPYC).", "r²SCAN runs of the wide cell without a guest, in the DFT code, 2 runs (132 atoms): 170 to 470 s each on 16 vCPUs (AMD EPYC).", "r²SCAN relaxation and single point of a guest at one site, in the DFT code, 5 runs (132 atoms): 2,319 to 3,321 s each on 16 vCPUs (AMD EPYC, Intel Xeon).", "PBEsol search for the perfect crystal's volume, in the DFT code (1 atoms): 5 s on 8 vCPUs (AMD EPYC).", "PBEsol single points on r²SCAN's structures, in the DFT code, 3 runs (132 atoms): 367 to 713 s each on 16 vCPUs (AMD EPYC).", "RPBE search for the perfect crystal's volume, in the DFT code (1 atoms): 4 s on 8 vCPUs (AMD EPYC).", "RPBE single points on r²SCAN's structures, in the DFT code, 3 runs (132 atoms): 355 to 703 s each on 16 vCPUs (AMD EPYC)."]}